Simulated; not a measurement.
{"formula": "Na2Ti2As2O", "space_group": "I4/mmm", "property": "a calculation that gave no result", "of": {"calculation": "magnetocrystalline anisotropy", "settings": {"functional": "r2SCAN", "self-consistent": false}}, "method": {"name": "magnetocrystalline anisotropy, for the crystal as relaxed in r²SCAN", "program": "dft"}, "notes": ["The remaining notes are on the crystal's structure and ground state.", "r²SCAN can choose the wrong magnetic order, or give one to a crystal that really has none."], "caution": "The crystal's structure or ground state is in some doubt; see the notes after the results.", "structure": {"cell": {"a": 4.065, "c": 15.22}, "sites": [["Na", "4e", 0, 0, 0.1811], ["Ti", "4c", 0, 0.5, 0], ["As", "4e", 0, 0, 0.3818], ["O", "2a", 0, 0, 0]], "relaxed_in": "r²SCAN", "starting_structure": "a calculated one from the Materials Project"}, "ground_state": {"method": "r²SCAN", "program": "dft", "energy_above_hull_meV_per_atom": 0, "magnetic_order": "antiferromagnetic"}, "notes_on_the_results": {"notes": ["The anisotropy is not settled, since second variation couldn't be solved, and self-consistent runs alone aren't made for an order of so low a symmetry. The finest k-mesh has 45 points, with a smearing of 0.05 eV.", "The remaining notes are on the crystal's structure and ground state.", "In its magnetic order, a distortion shifts atoms by up to 0.03 Å, which is averaged out in the structure that is given.", "Without a U, the gap in r²SCAN of a compound with moments on an open d shell can be several times too narrow."]}, "run_times": {"this_calculation": ["r²SCAN single point with force-theorem magnetic anisotropy, stopped by an error (28 atoms, 45 k-points, spin-polarised): 2.9 min on 16 vCPUs (AMD EPYC).", "r²SCAN single point (28 atoms, 45 k-points, spin-polarised): 19 s on 16 vCPUs (AMD EPYC).", "pymatgen, Ewald sums of magnetic dipoles: 1 s on 4 vCPUs (AMD EPYC).", "Together these used 51 vCPU-minutes."]}}